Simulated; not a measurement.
{"formula": "C4H2F2N2O3", "space_group": "P2_12_12_1", "property": "orbital make-up of the electronic states", "method": {"name": "r²SCAN+rVV10, with Löwdin's projections of the states", "program": "our DFT code", "known_error": "In our tests on 61 crystals, our DFT code and VASP agreed within 0.05 eV on a centre and 1 point on a share nine times in ten, but another choice of orbitals often changes a share by 10 to 60% of itself, and typically moves a centre by 0.1 eV, or by 0.3 for an early metal's d and 0.7 for a metal's p."}, "notes": ["Our DFT code projects the states on free atoms' orbitals, made orthogonal by Löwdin's method, and our own script averages over energy, so counts and shares are approximate.", "A shell's centre is the mean energy of the middle 80% of its filled states, over all its element's atoms, and its marks are the means around their 10% and 90% points. Its count includes its share of the bonds, so a formally empty shell has one too.", "Energies are from the valence-band top, and states are counted down to −12 eV. A shell may have gaps between its marks, so its centre is a mean and needn't be a level. Weight in a distant band can pull a mark far out, and the centre too.", "The shares of the highest filled and the lowest empty state are means over any states that are degenerate with them. Those within 0.3 eV can differ, since a flatter band nearby can outweigh that state.", "The rest of the states lies in shells that aren't named, such as most elements' outer s, or in no orbital, as between the atoms.", "The remaining notes are on the crystal's structure and ground state.", "In a crystal of molecules, the gap in r²SCAN+rVV10 was typically 35 to 45% narrower than by G₀W₀ in our tests."], "caution": "Some of these results are doubtful; see the notes after them.", "structure": {"cell": {"a": 6.437, "b": 7.721, "c": 10.728}, "sites": [["C", "4a", 0.0009, 0.1628, 0.0758], ["C", "4a", 0.1513, 0.2028, 0.1824], ["C", "4a", 0.152, 0.9079, 0.6893], ["C", "4a", 0.1786, 0.884, 0.0507], ["H", "4a", 0.0494, 0.1511, 0.6444], ["H", "4a", 0.0963, 0.4539, 0.528], ["O", "4a", 0.0025, 0.8622, 0.7497], ["O", "4a", 0.1318, 0.7662, 0.4539], ["O", "4a", 0.1826, 0.7426, 0.0012], ["N", "4a", 0.0189, 1.0001, 0.0282], ["N", "4a", 0.1668, 0.0637, 0.6314], ["F", "4a", 0.0425, 0.1668, 0.2893], ["F", "4a", 0.1996, 0.3713, 0.1851]], "relaxed_in": "r²SCAN+rVV10", "starting_structure": "a measured one from the Crystallography Open Database"}, "values": {"filled_shells": {"C 2p": {"electrons_per_atom": 1.8, "centre_eV": -6.69, "lower_mark_eV": -10.7, "upper_mark_eV": -3.0}, "H 1s": {"electrons_per_atom": 0.5, "centre_eV": -7.57, "lower_mark_eV": -10.5, "upper_mark_eV": -4.6}, "O 2p": {"electrons_per_atom": 4.6, "centre_eV": -2.97, "lower_mark_eV": -6.1, "upper_mark_eV": -0.5}, "N 2p": {"electrons_per_atom": 3.9, "centre_eV": -5.98, "lower_mark_eV": -11.1, "upper_mark_eV": -1.0}, "F 2p": {"electrons_per_atom": 5.2, "centre_eV": -5.13, "lower_mark_eV": -8.8, "upper_mark_eV": -3.3}}, "shares_within_0.3_eV_of_the_valence_band_top_percent": {"O 2p": 76, "C 2p": 9, "N 2p": 7, "F 2p": 5, "the rest": 3}, "shares_within_0.3_eV_of_the_conduction_band_bottom_percent": {"C 2p": 53, "O 2p": 35, "F 2p": 5, "N 2p": 1, "the rest": 5}, "shares_of_the_highest_filled_state_percent": {"O 2p": 78, "C 2p": 8, "N 2p": 7, "F 2p": 4, "the rest": 2}, "shares_of_the_lowest_empty_state_percent": {"C 2p": 53, "O 2p": 36, "F 2p": 5, "N 2p": 1, "the rest": 4}}, "ground_state": {"method": "r²SCAN+rVV10", "program": "our DFT code", "energy_above_hull_meV_per_atom": 154, "magnetic_order": "none"}, "notes_on_the_results": {"notes": ["What a shell has below the lowest energy that is counted, as in the 2s bands of N, O and F, is left out, so its count can be short. That limit may run through a band here, so the marks and centres of C 2p, H 1s and N 2p may depend on it.", "The remaining notes are on the crystal's structure and ground state.", "Its volume ends 7% smaller than in the measured structure from which it began. The calculation leaves out thermal and zero-point expansion."]}, "run_times": {"this_property": ["Our DFT code, r²SCAN+rVV10 single point with density of states (52 atoms, 48 k-points, 378-point k-mesh for the density of states): 95 s on 16 vCPUs (AMD EPYC)."]}}